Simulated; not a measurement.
{"defect": "interstitial C", "place": "0.6 Å into the amorphous SiO₂ from interface 2, the C face, (000-1), of 4H-SiC under nitrided SiO₂", "stack": "nitrided SiO₂ on the polar faces of 4H-SiC", "series": ["interstitial C in a stack of nitrided SiO₂ on the polar faces of 4H-SiC, by its depth at interface 2, the C face, (000-1), of 4H-SiC under nitrided SiO₂"], "model": "The clean cell has 283 atoms and is 11.1 × 11.1 Å in the plane. It repeats 15 Å of 4H-SiC and 12 Å of amorphous SiO₂, with no vacuum. In the plane the 4H-SiC has r²SCAN's lattice constant (a = 3.078 Å). The film is one small, fully bonded network of about 2.3 g/cm³, which stands in for the glass. It has five N atoms near interface 1, but its band edges and permittivity are taken as the pure oxide's. Interface 1 has six Si–O and five Si–N bonds to the film, with one C adatom on three Si. Interface 2 has three C–Si and three C–O bonds to the film, with eight threefold N atoms in place of C. The cell is one of 48 networks that were annealed by switching bonds under a model of springs, with three H atoms on chosen sorts of site. The learned potential PET-MAD relaxed the lowest, and r²SCAN chose among eight for a low energy, a clean gap, a small field in the channel and a usual density. The cell was aged until 47 anneals and pushes with PET-MAD proposed nothing that r²SCAN put 0.01 eV lower. r²SCAN then relaxed its atoms and its period. A real interface has many local structures, and this is only one.", "method": "Plane-wave PAW DFT in our DFT code, with waves that fade out about a cutoff of 510 eV and end at 561, the one k-point (¼, ¼, ¼) and 0.01 eV of Gaussian smearing. The meta-GGA r²SCAN and the screened hybrid HSE06 each relaxed all the atoms, at a fixed lattice. The learned potential PET-MAD, which knows no charge, relaxed 118 starts near this site and proposed 27 forms. Rough neutral single points, and then the relaxed states' orbitals, suggested which charges could be stable with the Fermi level between about -1.6 and 4.7 eV on HSE06's scale below. No charge past ±4 was tried, nor past ±2 in a cell that differs from the clean one only by an O atom or an added H. r²SCAN relaxed the likeliest forms, and some that were built by rule, with the charge +4, +3, +2, +1, 0, −1 or −2. In each charge that it held, it also relaxed any new form among the lowest two that another learned potential found from those forms and 32 or more distortions. That search had two rounds, whose starts and forms are counted together, repeats included. The second had more and other distortions, and handed up to twice as many forms to r²SCAN. HSE06 relaxed the lowest of them and further starts, with the charge +2, +1, 0, −1 or −2. Each charge's lowest state was then solved again, in every functional, with a free spin and a search for lower electronic states. A charge counts only if it stays at the defect. Its periodic images are removed by this study's own solution of Komsa and Pasquarello's model, with a Gaussian charge and a fitted dipole between layers of calculated permittivity, lined up at the far atoms. As a check, HSE06 relaxed each state again in a cell of twice the area, without that search. A layer's band edges are calculated apart, in the same functional on a k-mesh, and lined up by the potential at its inner atoms. They are the bulk material's, and lack a thin layer's confinement, though a monolayer's are those of the lone sheet. A crystal's have r²SCAN's shift from spin–orbit coupling, which nothing else has, and a glass's lie in the tails of its bands. No energy has vibrations or temperature.", "known_errors": "Against 10 measured levels of dangling bonds at Si and SiC under SiO₂, HSE06 was 0.58 eV off on average (28% of the gap). That failed our check, as it did no better between like cases than predicting no change. On Si its +1/0 levels were on average 0.31 eV too low (28%), and its 0/−1 levels 0.13 eV too high (12%). On SiC those of a C adatom over a second-layer C, which may not be the measured centre, were 2.01 eV too high (62%). On the hollow site, which was tried afterwards, its +1/0 level was 0.43 eV too low (13%), and its 0/−1 level 0.92 eV too high (28%). Against 46 measured levels of main-group defects in bulk crystals, placed in the middle of such stacks' channels, HSE06 gave a value for 43, and was 0.13 eV off on average (7% of the gap). That missed our marks, but beat predicting no change between like cases. Against 24 measured levels of transition metals placed likewise, HSE06 was 0.18 eV off on average (13% of the gap). That passed our check. Against 9 measured levels in insulators, which are less surely assigned, HSE06 gave a value for 7, and was 0.54 eV off on average (8% of the insulator's calculated gap), mostly too low. That missed our marks, but beat predicting no change between like cases. Against 36 measured valence offsets at insulators, HSE06 was 0.73 eV off on average (36% of their size), mostly too low. That missed our marks, but beat predicting no change between like cases. HSE06's isotropic hyperfine couplings were a median of 22% from 9 measured ones. That missed our marks, but beat predicting no change between like cases. A 4×4 k-mesh moved r²SCAN's formation energies of seven defects by up to 0.03 eV (about 1%) in a stack on Si that is 12 Å wide, and a Si vacancy's by 0.18 eV (about 5%) in one of 11 Å. The search for forms had one round unless the method says two, and it can miss a lower one, above all in a glass. After one round, a harder search put some charge over 0.1 eV lower in r²SCAN in 18 of 70 random defects, by 0.55 eV on average (19% of those formation energies) and up to 1.3. After two, a third round did so in 8 of 50 others, by 0.47 eV on average (23% of those formation energies) and up to 1.0. A state with fewer than two unpaired electrons had our DFT code's light search for lower electronic states, and its standard one lowered none of 180 such states. In 139 defects, VASP's r²SCAN levels on the same structures differed by 0.02 eV on average (0.8% of the first layer's HSE06 gap).", "notes": ["In HSE06 these atoms have left their sites in the clean stack, by up to 1.6 Å: in charge +2, +1, 0 and −1, O275. The energies and levels of such a charge include that rearrangement.", "In HSE06's charge 0 the defect's rebonding has left C8 short of a bond, about 3 Å away and 0.6 Å into the amorphous SiO₂ from interface 2, the C face, (000-1), of 4H-SiC under nitrided SiO₂. A carrier on such an atom counts as staying at the defect, but the place given and the model of the images don't follow it there. ", "In HSE06's charge +1 and 0 the added atom has displaced one of the stack's own, which leaves C8 as the interstitial. ", "A cell of twice the area moves HSE06's energy of charge +1 by +0.30 eV and 0 by +0.25 eV, so the values aren't converged to better than that.", "In charge +2 it lies 2.3 Å into the 4H-SiC from interface 2, the C face, (000-1), of 4H-SiC under nitrided SiO₂.", "In charge −1 it lies 0.8 Å into the 4H-SiC from interface 2, the C face, (000-1), of 4H-SiC under nitrided SiO₂.", "In charge −2 it lies 0.9 Å into the 4H-SiC from interface 2, the C face, (000-1), of 4H-SiC under nitrided SiO₂.", "At a level outside the gap of 4H-SiC, one of the two charges would in time give its carrier to those bands. It stays at the defect here, since this thin cell's gap is wider or its own atoms hold it."], "conventions": "Edges, levels and orbitals count from each functional's own valence edge of 4H-SiC, where that layer comes nearest to the defect. A formation energy has the Fermi level there, and exchanges atoms with graphite. A solid element has its r²SCAN structure, a dense k-mesh, and no spin unless it's Cr, Mn, Fe, Co or Ni. Atoms keep their numbers in the clean stack. The near atoms' places count from the defect's centre, with z across the layers. Each is at its periodic image nearest that, so a bond may cross the cell's edge. An IAO charge is an atom's charge in our DFT code's intrinsic atomic orbitals. A distortion includes any shift of whole layers against each other, which so small a cell can exaggerate.", "band_edges_eV": {"HSE06": {"4H-SiC": {"valence": 0.0, "conduction": 3.13}, "amorphous SiO₂": {"valence": -2.28, "conduction": 5.19}}, "HISS": {"4H-SiC": {"valence": 0.0, "conduction": 3.67}, "amorphous SiO₂": {"valence": -2.63, "conduction": 5.92}}, "TASK": {"4H-SiC": {"valence": 0.0, "conduction": 2.96}, "amorphous SiO₂": {"valence": -2.1, "conduction": 6.4}}, "r²SCAN": {"4H-SiC": {"valence": 0.0, "conduction": 2.6}, "amorphous SiO₂": {"valence": -1.85, "conduction": 4.51}}, "G₀W₀ from HSE06, in the bulk crystal, on HSE06's scale, with no like correction to the defect's levels": {"known_error": "G₀W₀'s edges aren't shown to be better than the hybrids'. It has no vertex terms or vibrations, its gap of Si is 1.41 eV, or 26% over the 1.12 measured at room temperature, and a start from r²SCAN made seven crystals' gaps 6 to 15% narrower.", "4H-SiC": {"valence": -0.68, "conduction": 3.01}}}, "lowest held charges as the Fermi level rises through the gap of 4H-SiC": {"HSE06": ["+1", "0"], "HISS": ["+1", "0"], "TASK": ["+1", "0"], "r²SCAN": ["+1", "0"]}, "charge_transition_levels": [{"charges": "+2/+1", "eV": {"HSE06": -1.42, "HISS": -1.41, "TASK": -1.84, "r²SCAN": -1.69}, "against 4H-SiC": {"under the valence edge": ["HSE06", "HISS", "TASK", "r²SCAN"]}, "in_HSE06": {"both_charges_can_be_the_lowest": true, "mass_weighted_distortion_angstrom_root_u": 16.4, "note": "The two charges differ in their bonds, so the distortion and any relaxation energy include that rebonding, which may have a barrier.", "from the edges of 4H-SiC, eV": {"over_valence": -1.42, "under_conduction": 4.56}, "from the edges of amorphous SiO₂, eV": {"over_valence": 0.86, "under_conduction": 6.61}, "at the fixed atoms of charge +2": {"vertical_level_eV": 1.62, "relaxation_energy_eV": 3.04}, "eV in a cell of twice the area": -1.16}}, {"charges": "+1/0", "eV": {"HSE06": 1.36, "HISS": 1.76, "TASK": 0.98, "r²SCAN": 0.99}, "against 4H-SiC": {"in the gap": ["HSE06", "HISS", "TASK", "r²SCAN"]}, "in_HSE06": {"both_charges_can_be_the_lowest": true, "mass_weighted_distortion_angstrom_root_u": 2.0, "from the edges of 4H-SiC, eV": {"over_valence": 1.36, "under_conduction": 1.77}, "from the edges of amorphous SiO₂, eV": {"over_valence": 3.64, "under_conduction": 3.83}, "at the fixed atoms of charge +1": {"vertical_level_eV": 2.03, "relaxation_energy_eV": 0.67}, "at the fixed atoms of charge 0": {"vertical_level_eV": 0.67, "relaxation_energy_eV": 0.69}, "eV in a cell of twice the area": 1.31}}, {"charges": "0/−1", "eV": {"HSE06": 3.95, "HISS": 4.37, "TASK": 4.04, "r²SCAN": 3.47}, "against 4H-SiC": {"over the conduction edge": ["HSE06", "HISS", "TASK", "r²SCAN"]}, "in_HSE06": {"both_charges_can_be_the_lowest": true, "mass_weighted_distortion_angstrom_root_u": 18.6, "note": "The two charges differ in their bonds, so the distortion and any relaxation energy include that rebonding, which may have a barrier.", "from the edges of 4H-SiC, eV": {"over_valence": 3.95, "under_conduction": -0.81}, "from the edges of amorphous SiO₂, eV": {"over_valence": 6.23, "under_conduction": 1.25}, "at the fixed atoms of charge −1": {"vertical_level_eV": 2.1, "relaxation_energy_eV": 1.84}, "eV in a cell of twice the area": 3.72}}, {"charges": "−1/−2", "eV": {"HSE06": 4.45, "HISS": 4.91, "TASK": 4.12, "r²SCAN": 3.96}, "against 4H-SiC": {"over the conduction edge": ["HSE06", "HISS", "TASK", "r²SCAN"]}, "in_HSE06": {"both_charges_can_be_the_lowest": true, "mass_weighted_distortion_angstrom_root_u": 7.9, "note": "The two charges differ in their bonds, so the distortion and any relaxation energy include that rebonding, which may have a barrier.", "from the edges of 4H-SiC, eV": {"over_valence": 4.45, "under_conduction": -1.31}, "from the edges of amorphous SiO₂, eV": {"over_valence": 6.73, "under_conduction": 0.75}, "at the fixed atoms of charge −2": {"vertical_level_eV": 2.64, "relaxation_energy_eV": 1.81}, "eV in a cell of twice the area": 4.52}}], "U = E(q+1) + E(q−1) − 2E(q), in eV, by q": {"+1": {"HSE06": 2.78, "HISS": 3.17, "TASK": 2.82, "r²SCAN": 2.68}, "0": {"HSE06": 2.58, "HISS": 2.61, "TASK": 3.06, "r²SCAN": 2.48}, "−1": {"HSE06": 0.5, "HISS": 0.54, "TASK": 0.08, "r²SCAN": 0.49}}, "charge_states": [{"charge": "+2", "formation_energy_eV": {"HSE06": 1.05, "HISS": 0.58, "r²SCAN": 1.64}, "in_HSE06": {"net_spin_moment_mu_B": 0, "atoms": [{"atom": "C284", "bonds_angstrom": {"C36": 1.299, "C8": 1.32}, "bond_angles_degrees": [172.9], "iao_charge": 0.16}, {"atom": "C8", "bonds_angstrom": {"C284": 1.32, "Si26": 1.962, "Si20": 2.023, "Si21": 2.038}, "bond_angles_degrees": [79.4, 105.2, 106.7, 111.6, 120.8, 123.6], "iao_charge": -0.66, "iao_charge_in_the_clean_stack": -0.54}, {"atom": "O275", "bonds_angstrom": {"Si21": 1.591, "Si219": 1.628}, "bond_angles_degrees": [136.7], "iao_charge": -0.89, "iao_charge_in_the_clean_stack": -0.68}, {"atom": "Si21", "bonds_angstrom": {"O275": 1.591, "N11": 1.771, "C4": 1.951, "C8": 2.038}, "bond_angles_degrees": [94.5, 98.9, 101.8, 108.8, 122.2, 126.5], "iao_charge": 1.42, "iao_charge_in_the_clean_stack": 1.11}, {"atom": "C36", "bonds_angstrom": {"C284": 1.299, "Si52": 1.966, "Si51": 2.016, "Si54": 2.045}, "bond_angles_degrees": [90.0, 92.1, 110.3, 111.0, 111.6, 139.2], "iao_charge": -0.61, "iao_charge_in_the_clean_stack": -1.06}], "new_bonds_angstrom": {"C8–C284": 1.32, "Si21–O275": 1.59, "C36–C284": 1.3}, "broken_bonds_angstrom": {"C8–O275": 2.68, "Si21–C36": 3.11}, "largest_move_of_a_host_atom_angstrom": {"within 5 Å": 1.27, "beyond": 0.68}, "localised_orbitals": [{"eV": 1.43, "spin": "both", "filling": 0.0, "share_on_the_near_atoms": 0.75, "largest_shares": {"C284": 0.27, "C36": 0.11, "Si20": 0.08, "C8": 0.07}}, {"eV": 1.9, "spin": "both", "filling": 0.0, "share_on_the_near_atoms": 0.77, "largest_shares": {"C284": 0.26, "C8": 0.14, "C36": 0.1, "Si21": 0.05}}], "included_correction_for_periodic_images_eV": 0.34, "near_atoms_angstrom": {"C8": [-0.18, 0.05, 0.4], "C284": [-0.81, 0.63, 1.41], "Si26": [1.71, 0.54, 0.57], "Si21": [-1.48, 1.26, -0.61], "Si20": [-0.47, -1.93, 0.65], "O275": [-1.18, 0.61, -2.03], "N12": [2.02, 2.19, 0.05], "C41": [1.69, 0.41, 2.45], "C10": [2.91, -0.83, -0.09], "N11": [-0.97, 2.87, -0.06], "C36": [-1.34, 1.1, 2.49], "O242": [1.32, 0.25, -2.77], "C35": [-0.48, -1.86, 2.5], "C3": [-2.17, -2.29, -0.01], "N7": [0.79, -3.07, 0.15], "H184": [-2.1, -2.3, -1.1], "Si219": [-0.1, 0.82, -3.23], "C4": [-3.29, 0.6, -0.34], "Si54": [0.51, 1.68, 3.14], "Si51": [-1.81, -0.75, 3.16], "Si52": [-2.69, 2.41, 3.04]}}, "change of HSE06's formation energy in a cell of twice the area, eV": 0.04, "higher_forms_without_the_electronic_search": {"r²SCAN": [{"eV_higher": 0.29, "net_spin_moment_mu_B": 0, "new_bonds_angstrom": {"C8–C284": 1.29, "Si20–C284": 2.12, "Si21–C284": 2.01, "Si26–C284": 1.97}, "broken_bonds_angstrom": {"C8–Si20": 2.65, "C8–Si21": 2.66, "C8–Si26": 2.82}}, {"eV_higher": 1.17, "net_spin_moment_mu_B": 0, "new_bonds_angstrom": {"C8–C284": 1.31, "Si26–O275": 1.6, "C41–C284": 1.3}, "broken_bonds_angstrom": {"C8–O275": 2.45, "Si26–C41": 3.12}}, {"eV_higher": 2.0, "net_spin_moment_mu_B": 0, "new_bonds_angstrom": {"Si26–O242": 2.05, "C41–C284": 1.26, "Si53–C284": 1.99, "Si54–C284": 1.99, "Si57–C284": 2.01}, "broken_bonds_angstrom": {"C41–Si53": 2.56, "C41–Si54": 2.61, "C41–Si57": 2.6}}, {"eV_higher": 2.07, "net_spin_moment_mu_B": 0, "new_bonds_angstrom": {"Si26–O242": 2.05, "Si26–C284": 1.84, "C41–C284": 1.26}, "broken_bonds_angstrom": {"Si26–C41": 3.09}}, {"eV_higher": 2.46, "net_spin_moment_mu_B": 0, "new_bonds_angstrom": {"N12–C284": 1.5, "Si26–O242": 1.89, "Si26–C284": 1.78, "C41–C284": 1.38}, "broken_bonds_angstrom": {"Si26–C41": 3.02}}]}}, {"charge": "+1", "formation_energy_eV": {"HSE06": -0.37, "HISS": -0.83, "r²SCAN": -0.06}, "in_HSE06": {"net_spin_moment_mu_B": 1, "atoms": [{"atom": "C284", "bonds_angstrom": {"Si26": 1.839, "Si21": 1.86, "Si20": 1.886}, "bond_angles_degrees": [112.3, 115.9, 116.9], "iao_charge": -0.82}, {"atom": "C4", "bonds_angstrom": {"C8": 1.439, "Si21": 1.952, "Si30": 1.955, "Si18": 2.043}, "bond_angles_degrees": [95.5, 106.7, 108.9, 109.4, 110.2, 124.4], "iao_charge": -0.77, "iao_charge_in_the_clean_stack": -0.52}, {"atom": "O270", "bonds_angstrom": {"C8": 1.281, "Si196": 1.699}, "bond_angles_degrees": [131.9], "iao_charge": -0.53, "iao_charge_in_the_clean_stack": -0.66}, {"atom": "C8", "bonds_angstrom": {"O270": 1.281, "O275": 1.287, "C4": 1.439}, "bond_angles_degrees": [117.5, 120.4, 121.3], "iao_charge": 0.61, "iao_charge_in_the_clean_stack": -0.54}, {"atom": "Si20", "bonds_angstrom": {"N7": 1.805, "C35": 1.87, "C284": 1.886, "C3": 1.894}, "bond_angles_degrees": [102.8, 106.3, 107.2, 110.5, 112.6, 116.3], "iao_charge": 1.17, "iao_charge_in_the_clean_stack": 1.17}, {"atom": "Si21", "bonds_angstrom": {"N11": 1.78, "C284": 1.86, "C36": 1.862, "C4": 1.952}, "bond_angles_degrees": [103.7, 107.4, 108.9, 110.2, 110.9, 115.4], "iao_charge": 1.16, "iao_charge_in_the_clean_stack": 1.11}, {"atom": "Si26", "bonds_angstrom": {"N12": 1.794, "C284": 1.839, "C41": 1.895, "C10": 1.948}, "bond_angles_degrees": [100.1, 107.6, 108.8, 108.8, 115.0, 115.3], "iao_charge": 1.13, "iao_charge_in_the_clean_stack": 1.07}], "new_bonds_angstrom": {"C4–C8": 1.44, "C8–O270": 1.28, "Si20–C284": 1.89, "Si21–C284": 1.86, "Si26–C284": 1.84}, "broken_bonds_angstrom": {"C4–O270": 2.36, "C8–Si20": 3.87, "C8–Si21": 2.78, "C8–Si26": 5.01}, "largest_move_of_a_host_atom_angstrom": {"within 5 Å": 3.11, "beyond": 1.0}, "hirshfeld_spins": {"C284": 0.61}, "hyperfine_couplings_MHz": [{"atom": "C284", "isotope": "C-13", "isotropic": 105.5, "principal_values": [38.1, 38.1, 240.3]}, {"atom": "Si26", "isotope": "Si-29", "isotropic": 36.7, "principal_values": [34.2, 36.8, 39.2]}, {"atom": "Si21", "isotope": "Si-29", "isotropic": 35.4, "principal_values": [33.7, 35.0, 37.6]}, {"atom": "Si20", "isotope": "Si-29", "isotropic": 35.5, "principal_values": [33.6, 35.4, 37.5]}], "localised_orbitals": [{"eV": 1.9, "spin": "down", "filling": 0.0, "share_on_the_near_atoms": 0.88, "largest_shares": {"C284": 0.55}}], "included_correction_for_periodic_images_eV": 0.1, "near_atoms_angstrom": {"C284": [0.0, -0.01, 0.14], "Si26": [1.71, 0.55, 0.52], "Si21": [-1.28, 1.27, 0.58], "Si20": [-0.4, -1.8, 0.59], "O275": [-1.72, 0.09, -2.0], "O242": [0.81, -0.17, -2.75], "C41": [1.67, 0.47, 2.42], "C36": [-1.34, 1.21, 2.44], "C35": [-0.48, -1.75, 2.45], "N12": [2.07, 2.25, 0.06], "C10": [2.96, -0.78, -0.13], "N11": [-0.88, 2.94, 0.12], "C3": [-2.14, -2.25, 0.0], "C4": [-3.02, 0.76, -0.13], "N7": [0.83, -3.03, 0.13], "Si219": [-0.55, 0.53, -3.14], "C8": [-2.88, 0.33, -1.49], "H184": [-2.12, -2.29, -1.09], "Si18": [-3.52, -1.09, 0.6], "O270": [-3.9, -0.01, -2.18], "Si30": [-4.4, 2.0, 0.5], "Si196": [-4.22, -1.37, -3.14]}}, "change of HSE06's formation energy in a cell of twice the area, eV": 0.3, "higher_forms_without_the_electronic_search": {"r²SCAN": [{"eV_higher": 2.08, "net_spin_moment_mu_B": 1, "new_bonds_angstrom": {"C8–C284": 1.39, "Si21–O275": 1.61, "Si21–C284": 1.83, "C36–C284": 1.44}, "broken_bonds_angstrom": {"C8–Si21": 2.46, "C8–O275": 2.67, "Si21–C36": 2.92}}, {"eV_higher": 2.13, "net_spin_moment_mu_B": 1, "new_bonds_angstrom": {"C8–C284": 1.36, "Si20–C284": 1.96, "Si21–C284": 1.99, "Si26–C284": 1.92}, "broken_bonds_angstrom": {"C8–Si20": 2.85, "C8–Si21": 2.58, "C8–Si26": 2.63}}, {"eV_higher": 3.32, "net_spin_moment_mu_B": 1, "new_bonds_angstrom": {"C8–C284": 1.38, "Si26–O275": 1.62, "Si26–C284": 1.81, "C41–C284": 1.43}, "broken_bonds_angstrom": {"C8–Si26": 2.41, "C8–O275": 2.46, "Si26–C41": 2.93}}, {"eV_higher": 4.12, "net_spin_moment_mu_B": 1, "new_bonds_angstrom": {"C41–C284": 1.31, "Si53–C284": 1.96, "Si54–C284": 1.9, "Si57–C284": 1.9}, "broken_bonds_angstrom": {"C41–Si53": 2.52, "C41–Si54": 2.57, "C41–Si57": 2.57}}, {"eV_higher": 4.39, "net_spin_moment_mu_B": 1, "new_bonds_angstrom": {"N12–C284": 1.57, "Si26–O242": 1.97, "Si26–C284": 1.75, "C41–C284": 1.44}, "broken_bonds_angstrom": {"Si26–C41": 3.04}}]}}, {"charge": "0", "formation_energy_eV": {"HSE06": 0.99, "HISS": 0.93, "r²SCAN": 0.93}, "in_HSE06": {"net_spin_moment_mu_B": 0, "atoms": [{"atom": "C284", "bonds_angstrom": {"Si26": 1.792, "Si21": 1.805, "Si20": 1.831}, "bond_angles_degrees": [109.0, 112.5, 113.6], "iao_charge": -1.2}, {"atom": "C4", "bonds_angstrom": {"C8": 1.437, "Si30": 1.953, "Si21": 1.985, "Si18": 2.046}, "bond_angles_degrees": [94.2, 106.2, 107.6, 110.6, 112.2, 123.3], "iao_charge": -0.76, "iao_charge_in_the_clean_stack": -0.52}, {"atom": "O270", "bonds_angstrom": {"C8": 1.29, "Si196": 1.696}, "bond_angles_degrees": [126.5], "iao_charge": -0.53, "iao_charge_in_the_clean_stack": -0.66}, {"atom": "C8", "bonds_angstrom": {"O275": 1.286, "O270": 1.29, "C4": 1.437}, "bond_angles_degrees": [114.6, 120.0, 124.4], "iao_charge": 0.6, "iao_charge_in_the_clean_stack": -0.54}, {"atom": "Si20", "bonds_angstrom": {"C284": 1.831, "N7": 1.843, "C35": 1.899, "C3": 1.916}, "bond_angles_degrees": [103.7, 103.9, 109.5, 109.9, 111.6, 117.1], "iao_charge": 1.15, "iao_charge_in_the_clean_stack": 1.17}, {"atom": "Si21", "bonds_angstrom": {"C284": 1.805, "N11": 1.811, "C36": 1.893, "C4": 1.985}, "bond_angles_degrees": [104.0, 106.4, 108.6, 110.0, 110.5, 116.7], "iao_charge": 1.14, "iao_charge_in_the_clean_stack": 1.11}, {"atom": "Si26", "bonds_angstrom": {"C284": 1.792, "N12": 1.828, "C41": 1.916, "C10": 1.967}, "bond_angles_degrees": [104.9, 106.9, 107.5, 108.9, 112.7, 115.4], "iao_charge": 1.12, "iao_charge_in_the_clean_stack": 1.07}], "new_bonds_angstrom": {"C4–C8": 1.44, "C8–O270": 1.29, "Si20–C284": 1.83, "Si21–C284": 1.8, "Si26–C284": 1.79}, "broken_bonds_angstrom": {"C4–O270": 2.36, "C8–Si20": 3.85, "C8–Si21": 2.83, "C8–Si26": 5.0}, "largest_move_of_a_host_atom_angstrom": {"within 5 Å": 3.17, "beyond": 1.08}, "localised_orbitals": [{"eV": 0.88, "spin": "both", "filling": 1.0, "share_on_the_near_atoms": 0.89, "largest_shares": {"C284": 0.54}}], "included_correction_for_periodic_images_eV": -0.02, "near_atoms_angstrom": {"C284": [0.0, 0.0, 0.0], "Si26": [1.63, 0.53, 0.51], "Si21": [-1.21, 1.22, 0.54], "Si20": [-0.38, -1.7, 0.55], "O275": [-1.85, -0.02, -2.1], "C41": [1.68, 0.48, 2.42], "O242": [0.83, -0.15, -2.9], "C36": [-1.34, 1.22, 2.43], "C35": [-0.47, -1.75, 2.45], "C10": [2.96, -0.77, -0.13], "N12": [2.07, 2.25, 0.07], "N11": [-0.86, 2.95, 0.13], "C3": [-2.14, -2.25, 0.0], "C4": [-3.02, 0.76, -0.15], "N7": [0.84, -3.02, 0.13], "Si219": [-0.59, 0.5, -3.09], "H184": [-2.12, -2.27, -1.09], "C8": [-2.94, 0.31, -1.51], "Si18": [-3.51, -1.08, 0.59], "O270": [-4.01, -0.01, -2.15], "Si30": [-4.39, 1.99, 0.5], "Si196": [-4.24, -1.38, -3.13]}}, "change of HSE06's formation energy in a cell of twice the area, eV": 0.25, "higher_forms_without_the_electronic_search": {"r²SCAN": [{"eV_higher": 0.84, "net_spin_moment_mu_B": 0, "new_bonds_angstrom": {"C8–Si219": 1.88, "C8–C284": 1.48, "Si20–C284": 1.97, "Si21–C284": 1.91, "Si26–C284": 1.9}, "broken_bonds_angstrom": {"C8–Si20": 2.57, "C8–Si21": 2.81, "C8–Si26": 2.92, "Si219–O275": 2.63}}, {"eV_higher": 1.87, "net_spin_moment_mu_B": 0, "new_bonds_angstrom": {"C8–C284": 1.37, "Si20–C284": 1.84, "Si26–C284": 1.84}, "broken_bonds_angstrom": {"C8–Si20": 2.79, "C8–Si26": 2.76}}, {"eV_higher": 3.65, "net_spin_moment_mu_B": 0, "new_bonds_angstrom": {"C8–C284": 1.39, "Si26–O275": 1.62, "Si26–C284": 1.79, "C41–C284": 1.47}, "broken_bonds_angstrom": {"C8–Si26": 2.35, "C8–O275": 2.5, "Si26–C41": 2.91}}, {"eV_higher": 4.55, "net_spin_moment_mu_B": 0, "new_bonds_angstrom": {"Si26–C284": 1.78, "C41–C284": 1.39}, "broken_bonds_angstrom": {"Si26–C41": 2.9}}]}}, {"charge": "−1", "formation_energy_eV": {"HSE06": 4.94, "HISS": 5.29, "r²SCAN": 4.4}, "in_HSE06": {"net_spin_moment_mu_B": 1, "atoms": [{"atom": "C284", "bonds_angstrom": {"C8": 1.494, "Si21": 1.85, "Si26": 1.852, "Si20": 1.968}, "bond_angles_degrees": [86.5, 111.3, 113.1, 113.2, 113.7, 116.4], "iao_charge": -0.81}, {"atom": "C8", "bonds_angstrom": {"O275": 1.336, "C284": 1.494, "Si219": 1.815}, "bond_angles_degrees": [105.4, 120.3, 133.7], "iao_charge": -0.22, "iao_charge_in_the_clean_stack": -0.54}, {"atom": "Si20", "bonds_angstrom": {"N7": 1.853, "O275": 1.857, "C3": 1.895, "C284": 1.968, "C35": 2.055}, "iao_charge": 1.23, "iao_charge_in_the_clean_stack": 1.17}, {"atom": "Si21", "bonds_angstrom": {"N11": 1.803, "C284": 1.85, "C36": 1.898, "C4": 2.0}, "bond_angles_degrees": [104.3, 107.6, 107.9, 109.6, 110.3, 116.7], "iao_charge": 1.13, "iao_charge_in_the_clean_stack": 1.11}, {"atom": "Si26", "bonds_angstrom": {"N12": 1.803, "C284": 1.852, "C41": 1.897, "C10": 1.952}, "bond_angles_degrees": [106.3, 107.0, 107.6, 109.6, 111.1, 114.8], "iao_charge": 1.12, "iao_charge_in_the_clean_stack": 1.07}, {"atom": "Si219", "bonds_angstrom": {"O249": 1.611, "O281": 1.623, "O242": 1.631, "C8": 1.815}, "bond_angles_degrees": [103.0, 105.2, 107.5, 108.6, 114.9, 117.9], "iao_charge": 1.65, "iao_charge_in_the_clean_stack": 1.82}, {"atom": "O275", "bonds_angstrom": {"C8": 1.336, "Si20": 1.857}, "bond_angles_degrees": [95.9], "iao_charge": -0.59, "iao_charge_in_the_clean_stack": -0.68}], "new_bonds_angstrom": {"C8–Si219": 1.82, "C8–C284": 1.49, "Si20–O275": 1.86, "Si20–C284": 1.97, "Si21–C284": 1.85, "Si26–C284": 1.85}, "broken_bonds_angstrom": {"C8–Si20": 2.4, "C8–Si21": 2.81, "C8–Si26": 2.85, "Si219–O275": 2.74}, "largest_move_of_a_host_atom_angstrom": {"within 5 Å": 1.4, "beyond": 0.2}, "hirshfeld_spins": {"C8": 0.45, "O275": 0.2, "Si219": 0.08}, "hyperfine_couplings_MHz": [{"atom": "C8", "isotope": "C-13", "isotropic": 56.2, "principal_values": [-2.9, -1.8, 173.4]}, {"atom": "O275", "isotope": "O-17", "isotropic": -23.1, "principal_values": [-95.3, 11.6, 14.3]}, {"atom": "Si21", "isotope": "Si-29", "isotropic": -44.4, "principal_values": [-53.7, -40.2, -39.2]}, {"atom": "Si219", "isotope": "Si-29", "isotropic": 47.9, "principal_values": [41.1, 50.0, 52.5]}], "localised_orbitals": [{"eV": 2.57, "spin": "up", "filling": 1.0, "share_on_the_near_atoms": 0.87, "largest_shares": {"C8": 0.44, "O275": 0.19}}], "included_correction_for_periodic_images_eV": 0.09, "near_atoms_angstrom": {"C284": [-0.07, 0.08, -0.1], "C8": [-0.19, -0.29, -1.54], "Si26": [1.62, 0.54, 0.49], "Si20": [-0.47, -1.81, 0.3], "Si21": [-1.39, 1.24, 0.49], "O275": [-0.46, -1.6, -1.55], "C41": [1.61, 0.46, 2.39], "C35": [-0.51, -1.77, 2.35], "C36": [-1.4, 1.18, 2.39], "C10": [2.91, -0.79, -0.11], "N12": [2.02, 2.24, 0.04], "N11": [-0.95, 2.94, 0.1], "Si219": [0.14, 0.59, -3.09], "N7": [0.84, -3.11, 0.14], "C4": [-3.17, 0.6, -0.16], "C3": [-2.29, -2.3, 0.07], "H184": [-2.35, -2.34, -1.01], "O249": [-0.2, 2.15, -2.89], "O242": [1.7, 0.27, -3.43], "O281": [-0.63, 0.09, -4.43]}}, "change of HSE06's formation energy in a cell of twice the area, eV": 0.03, "higher_forms_without_the_electronic_search": {"r²SCAN": [{"eV_higher": 0.85, "net_spin_moment_mu_B": 1, "new_bonds_angstrom": {"C8–C284": 1.45, "Si20–C284": 1.83, "Si21–C284": 2.02, "Si26–C284": 1.81}, "broken_bonds_angstrom": {"C8–Si20": 2.85, "C8–Si26": 2.82}}, {"eV_higher": 2.08, "net_spin_moment_mu_B": 1, "new_bonds_angstrom": {"C8–C284": 1.46, "Si26–O275": 1.64, "Si26–C284": 1.77, "C41–C284": 1.55, "Si54–C284": 2.16}, "broken_bonds_angstrom": {"C8–Si26": 2.31, "C8–O275": 2.47, "Si26–C41": 2.87}}, {"eV_higher": 2.9, "net_spin_moment_mu_B": 1, "new_bonds_angstrom": {"Si26–C284": 1.73, "C41–C284": 1.44, "Si54–C284": 2.01}, "broken_bonds_angstrom": {"Si26–C41": 2.95}}]}}, {"charge": "−2", "formation_energy_eV": {"HSE06": 9.39, "HISS": 10.2, "r²SCAN": 8.36}, "in_HSE06": {"net_spin_moment_mu_B": 0, "atoms": [{"atom": "C284", "bonds_angstrom": {"C8": 1.514, "Si26": 1.805, "Si20": 1.825, "Si21": 1.919}, "bond_angles_degrees": [64.4, 114.0, 114.1, 117.2, 117.4, 118.5], "iao_charge": -0.86}, {"atom": "C8", "bonds_angstrom": {"O275": 1.47, "C284": 1.514, "Si219": 1.81, "Si21": 1.86}, "bond_angles_degrees": [62.3, 68.4, 115.6, 131.3, 140.2, 146.0], "iao_charge": -0.47, "iao_charge_in_the_clean_stack": -0.54}, {"atom": "Si20", "bonds_angstrom": {"C284": 1.825, "N7": 1.83, "C35": 1.883, "C3": 1.892}, "bond_angles_degrees": [104.8, 106.3, 107.3, 111.7, 112.5, 113.6], "iao_charge": 1.16, "iao_charge_in_the_clean_stack": 1.17}, {"atom": "Si26", "bonds_angstrom": {"C284": 1.805, "N12": 1.818, "C41": 1.902, "C10": 1.951}, "bond_angles_degrees": [104.3, 105.7, 107.4, 107.9, 115.0, 115.9], "iao_charge": 1.13, "iao_charge_in_the_clean_stack": 1.07}], "new_bonds_angstrom": {"C8–Si219": 1.81, "C8–C284": 1.51, "Si20–C284": 1.82, "Si21–C284": 1.92, "Si26–C284": 1.8}, "broken_bonds_angstrom": {"C8–Si20": 2.87, "C8–Si26": 2.84}, "largest_move_of_a_host_atom_angstrom": {"within 5 Å": 1.24, "beyond": 0.25}, "localised_orbitals": [{"eV": 1.2, "spin": "both", "filling": 1.0, "share_on_the_near_atoms": 0.85, "largest_shares": {"C8": 0.29, "O275": 0.25, "C284": 0.11}}, {"eV": 2.93, "spin": "both", "filling": 1.0, "share_on_the_near_atoms": 0.84, "largest_shares": {"C8": 0.3, "O275": 0.12, "C284": 0.12, "Si21": 0.09}}], "included_correction_for_periodic_images_eV": 0.38, "near_atoms_angstrom": {"C284": [0.06, -0.15, 0.05], "C8": [-0.52, 0.37, -1.25], "Si21": [-1.35, 1.14, 0.23], "Si26": [1.69, 0.47, 0.52], "Si20": [-0.39, -1.83, 0.59], "O275": [-0.99, -0.66, -2.2], "C36": [-1.38, 1.17, 2.35], "C41": [1.66, 0.43, 2.43], "N12": [2.05, 2.19, 0.07], "Si219": [-0.08, 0.57, -3.0], "N11": [-0.89, 2.94, 0.1], "C35": [-0.47, -1.8, 2.47], "C10": [3.01, -0.83, -0.08], "C3": [-2.14, -2.3, 0.04], "N7": [0.85, -3.1, 0.15], "H184": [-2.07, -2.25, -1.05], "C4": [-3.23, 0.57, -0.16], "O242": [1.52, 0.2, -3.18]}}, "change of HSE06's formation energy in a cell of twice the area, eV": 0.1, "higher_forms_without_the_electronic_search": {"r²SCAN": [{"eV_higher": 0.63, "net_spin_moment_mu_B": 0, "new_bonds_angstrom": {"C8–C284": 1.4, "Si20–C284": 1.8, "Si26–C284": 1.75}, "broken_bonds_angstrom": {"C8–Si20": 2.55, "C8–Si26": 2.78}}, {"eV_higher": 0.82, "net_spin_moment_mu_B": 0, "new_bonds_angstrom": {"C8–C284": 1.6, "Si26–O275": 1.73, "Si26–C284": 1.76, "C41–C284": 1.52, "Si54–C284": 2.04, "Si192–O275": 1.96}, "broken_bonds_angstrom": {"C8–O275": 2.71, "Si26–C41": 2.97}}, {"eV_higher": 1.34, "net_spin_moment_mu_B": 0, "new_bonds_angstrom": {"Si20–C284": 2.0, "Si26–C284": 1.74, "C41–C284": 1.5}, "broken_bonds_angstrom": {"Si26–C41": 2.87}}]}}], "to_add_to_HSE06's_formation_energies_eV": {"with C from 4H-SiC that is in equilibrium with the element Si": 0.55}, "charges_tried_and_not_held": {"r²SCAN": {"+4": "a hole lay in the stack's own filled states, wholly or in part", "+3": "a hole lay in the stack's own filled states, wholly or in part"}}, "agreement_of_the_functionals": {"formation_energies_of_one_sign": "5 of 5"}, "run_times": ["r²SCAN relaxation in our DFT code, 48 runs (283 to 284 atoms): 42 to 545 s each on 16 vCPUs (AMD EPYC, AMD EPYC 9755, Intel Xeon, Intel Xeon 6975P-C).", "search of the defect's forms with the learned potential PET-MAD, 2 runs (284 atoms): 1,178 to 1,428 s each on 16 vCPUs (AMD EPYC).", "r²SCAN single point with a search for lower states in our DFT code, 7 runs (283 to 284 atoms): 96 to 770 s each on 16 vCPUs (AMD EPYC, AMD EPYC 9755, Intel Xeon, Intel Xeon 6975P-C).", "r²SCAN rough single points on the proposed forms in our DFT code, 8 runs (284 atoms): 49 to 160 s each on 16 vCPUs (AMD EPYC, Intel Xeon).", "relaxations with a learned potential, and not DFT, 10 runs (284 atoms): 7 to 22 s each on one shared H100.", "r²SCAN single point with a search for lower states in our DFT code (284 atoms): 12 s on one H100.", "HSE06 relaxation in our DFT code (283 atoms): 272 s on 16 vCPUs (AMD EPYC).", "HSE06 single point with a search for lower states in our DFT code, 11 runs (283 to 284 atoms): 30 to 46 s each on one H100.", "HSE06 relaxation in our DFT code, 10 runs (284 to 567 atoms): 15 to 92 s each on one H100.", "HISS single point with a search for lower states in our DFT code, 5 runs (284 atoms): 46 to 80 s each on one H100.", "HISS single point with a search for lower states in our DFT code (283 atoms): 56 s on one H200.", "TASK single point with a search for lower states in our DFT code, 5 runs (284 atoms): 11 to 14 s each on one H100.", "TASK single point with a search for lower states in our DFT code (283 atoms): 86 s on 16 vCPUs (AMD EPYC).", "r²SCAN relaxation in our DFT code (283 atoms): 14 s on one H100.", "HSE06 relaxation in our DFT code (566 atoms): 36 s on one H200."]}